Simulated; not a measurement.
{"defect": "Si in place of Ga", "passivant": "H", "place": "3.0 Å into the amorphous InGa₃Zn₂O₈ from interface 1, amorphous InGa₃Zn₂O₈ under amorphous HfO₂", "stack": "amorphous HfO₂ on amorphous InGa₃Zn₂O₈", "series": ["H beside an impurity on one Ga site of amorphous InGa₃Zn₂O₈ (at Ga12) in a stack of amorphous HfO₂ on amorphous InGa₃Zn₂O₈, by the impurity"], "model": "The clean cell has 260 atoms and is 11.0 × 11.0 Å in the plane. It repeats 14 Å of amorphous InGa₃Zn₂O₈ and 12 Å of amorphous HfO₂, with no vacuum. The periodic stack has 14 Å of amorphous InGa₃Zn₂O₈ and 12 Å of amorphous HfO₂, with two abrupt interfaces and no hydrogen. Both glasses were melted and quenched together, with walls to keep their cations from mixing, on the learned potential NEP89, and then annealed on the learned potential PET-MAD, while a restraint kept the layers from polarising along the normal. This one was chosen from 8 that r²SCAN relaxed, by their energies, gaps, built-in fields and odd coordinations. It was quenched as InGaZnO₄, and Ga then replaced half of the In, evenly in depth and on the sites with fewer neighbours. r²SCAN aged it by keeping whichever of 601 local disturbances lowered it, and relaxed its atoms and its period at a fixed area. The glass rearranged on that replacement, with atoms moving by up to 2.3 Å, so a site may have other neighbours than in the InGaZnO₄ stack. It is one model of many possible local structures.", "method": "Plane-wave PAW DFT in our DFT code, with waves that fade out about a cutoff of 510 eV and end at 561, the one k-point (¼, ¼, ¼) and 0.01 eV of Gaussian smearing. The meta-GGA r²SCAN and the screened hybrid HSE06 each relaxed all the atoms, at a fixed lattice. The learned potential PET-MAD, which knows no charge, relaxed 50 starts of the bare defect and 78 with the passivant, and proposed their forms. Rough neutral single points, and then the relaxed states' orbitals, suggested which charges could be stable with the Fermi level between about 0.0 and 3.1 eV on HSE06's scale below. No charge past ±4 was tried, nor past ±2 in a cell that differs from the clean one only by an O atom or an added H. r²SCAN relaxed the likeliest forms, and any that were built by rule, with the charge +1 or 0 when bare and +2 or 0 with the passivant. In each charge that the bare defect or the passivated one held, it also relaxed any new form among the lowest two that another learned potential found from those forms and 32 or more distortions. For the bare and the passivated defect that search had two rounds, whose starts and forms are counted together, repeats included. The second had more and other distortions, and handed up to twice as many forms to r²SCAN. HSE06 relaxed the lowest of them, and further starts. Each charge's lowest state was then solved again with a free spin and a search for lower electronic states. A charge counts only if it stays at the defect, and its periodic images are removed by this study's own solution of Komsa and Pasquarello's model for layered dielectrics. The single points are only of the charges that HSE06 holds. So small a cell can't show a shallow level. A layer's band edges are calculated apart, in the same functional on a k-mesh, and lined up by the potential at its inner atoms. They are the bulk material's, and lack a thin layer's confinement, though a monolayer's are those of the lone sheet. A crystal's have r²SCAN's shift from spin–orbit coupling, which nothing else has, and a glass's lie in the tails of its bands. No energy has vibrations or temperature.", "known_errors": "Against 10 measured activation energies of H₂'s reaction with dangling bonds and of the H's loss, with zero-point terms, HSE06 was 0.35 eV off on average (16% of their size). That missed our marks, but beat predicting no change between like cases. The others' mean misses were: HISS 0.36 eV (17%), r²SCAN 0.39 eV (18%). At the Si and Ge of a channel, its barriers counted from H₂ in the gas were on average 0.33 eV too low (21%), and its energies to free an H atom 0.48 eV too high (18%). Some of the measured barriers count from H₂ dissolved in the oxide, which could move that first error by 0.1 eV (6%) either way. Those are all in Si, SiGe, SiC or SiO₂, and no other material's, passivant's or step's energy was checked. r²SCAN's anharmonic X–H stretches were on average 2.6% from 12 measured ones, some of them on free surfaces. That failed our check, as it did no better between like cases than predicting no change. Against 10 measured levels of dangling bonds at Si and SiC under SiO₂, HSE06 was 0.58 eV off on average (28% of the gap). That failed our check, as it did no better between like cases than predicting no change. On Si its +1/0 levels were on average 0.31 eV too low (28%), and its 0/−1 levels 0.13 eV too high (12%). On SiC those of a C adatom over a second-layer C, which may not be the measured centre, were 2.01 eV too high (62%). Against 46 measured levels of main-group defects in bulk crystals, placed in the middle of such stacks' channels, HSE06 gave a value for 43, and was 0.13 eV off on average (7% of the gap). That missed our marks, but beat predicting no change between like cases. Against 24 measured levels of transition metals placed likewise, HSE06 was 0.18 eV off on average (13% of the gap). That passed our check. Against 9 measured levels in insulators, which are less surely assigned, HSE06 gave a value for 7, and was 0.54 eV off on average (8% of the insulator's calculated gap), mostly too low. That missed our marks, but beat predicting no change between like cases. Against 36 measured valence offsets at insulators, HSE06 was 0.73 eV off on average (36% of their size), mostly too low. That missed our marks, but beat predicting no change between like cases. HSE06's isotropic hyperfine couplings were a median of 22% from 9 measured ones. That missed our marks, but beat predicting no change between like cases. A 4×4 k-mesh moved r²SCAN's formation energies of seven defects by up to 0.03 eV (about 1%) in a stack on Si that is 12 Å wide, and a Si vacancy's by 0.18 eV (about 5%) in one of 11 Å. The search for forms had one round unless the method says two, and it can miss a lower one, above all in a glass. After one round, a harder search put some charge over 0.1 eV lower in r²SCAN in 18 of 70 random defects, by 0.55 eV on average (19% of those formation energies) and up to 1.3. After two, a third round did so in 8 of 50 others, by 0.47 eV on average (23% of those formation energies) and up to 1.0. A state with fewer than two unpaired electrons had our DFT code's light search for lower electronic states, and its standard one lowered none of 180 such states. In 139 defects, VASP's r²SCAN levels on the same structures differed by 0.02 eV on average (0.8% of the first layer's HSE06 gap). In 73 cases drawn at random, a wider search from another seed found a passivated form over 0.1 eV lower in r²SCAN for 21, by up to 3.44 eV (74% of its binding energy). In 69 cases, VASP's r²SCAN binding energy on the same structures differed by 0.03 eV on average (0.5%).", "notes": ["The lone interstitial: In HSE06's charge +1 it brings the new bonds Ga3–O78, Zn51–O95 and O101–H261.", "In HSE06 the valence band of amorphous HfO₂ reaches into the gap of amorphous InGa₃Zn₂O₈, to 0.47 eV, so a level or a Fermi level under that lies in that band.", "Bare: In charge +1 the atoms ended in different forms in HSE06 and r²SCAN, so part of their difference is one of structure.", "Bare: None of the other charges that were tried gave HSE06 a deep level in that range. This cell can't show a shallow level.", "With the passivant: Other charges were tried only in r²SCAN, which gave none that HSE06 took up. This cell can't show a shallow level.", "With the passivant: In charge +2 it lies 1.8 Å into the amorphous InGa₃Zn₂O₈ from interface 1, amorphous InGa₃Zn₂O₈ under amorphous HfO₂.", "The interstitial H that some binding energies count from isn't at the named place in every charge. In HSE06 its charge +1 lies 6.8 Å into the amorphous InGa₃Zn₂O₈."], "conventions": "Edges, levels and orbitals count from each functional's own valence edge of amorphous InGa₃Zn₂O₈, where that layer comes nearest to the bare defect, though a lone interstitial inside that layer counts from the edge at its own place. A built-in field makes that edge vary with depth, which moves any energy that changes the charge. A binding energy is what it takes to remove the passivant, and a reaction energy is negative where passivation gives energy off. An energy at an edge or at mid-gap has the Fermi level there in amorphous InGa₃Zn₂O₈, and each defect in its lowest held charge. Atoms keep their numbers in the clean stack, added ones follow those, and z runs across the layers. Each near atom is at its periodic image nearest the defect, so a bond may cross the cell's edge. An IAO charge is an atom's charge in our DFT code's intrinsic atomic orbitals.", "band_edges_eV": {"HSE06": {"amorphous InGa₃Zn₂O₈": {"valence": 0.0, "conduction": 2.86}, "amorphous HfO₂": {"valence": 0.47, "conduction": 6.02}}, "HISS": {"amorphous InGa₃Zn₂O₈": {"valence": 0.0, "conduction": 3.81}, "amorphous HfO₂": {"valence": 0.5, "conduction": 6.86}}, "TASK": {"amorphous InGa₃Zn₂O₈": {"valence": 0.0, "conduction": 2.71}, "amorphous HfO₂": {"valence": 0.33, "conduction": 5.65}}, "r²SCAN": {"amorphous InGa₃Zn₂O₈": {"valence": 0.0, "conduction": 1.71}, "amorphous HfO₂": {"valence": 0.36, "conduction": 4.8}}}, "binding_energy_eV": {"against a free H atom": {"at the valence edge": {"HSE06": 5.76, "HISS": 6.39, "r²SCAN": 4.94}, "at mid-gap": {"HSE06": 4.33, "HISS": 4.48, "r²SCAN": 4.08}, "at the conduction edge": {"HSE06": 2.9, "HISS": 2.57, "r²SCAN": 3.23}}, "against interstitial H, as found at one place 4.9 Å into the amorphous InGa₃Zn₂O₈": {"at the valence edge, where HSE06 gives that the charge +1": {"HSE06": -0.06, "r²SCAN": 0.04}, "at mid-gap, where HSE06 gives that the charge +1": {"HSE06": -0.06, "r²SCAN": 0.04}, "at the conduction edge, where HSE06 gives that the charge +1": {"HSE06": -0.06, "r²SCAN": 0.04}}}, "reaction_energy_at_mid-gap_eV": {"exchanging atoms with H₂ molecules": {"HSE06": -2.06, "HISS": -2.22, "r²SCAN": -1.75}}, "effect on the gap of amorphous InGa₃Zn₂O₈": {"bare, it has the charge +1 across the gap, as a fixed charge or an ionised donor; with the passivant, it has the charge +2 across the gap, as a fixed charge or an ionised donor": ["HSE06", "HISS", "r²SCAN"]}, "lowest_held_charges_as_the_Fermi_level_rises_through_that_gap": {"bare": {"HSE06": ["+1"], "HISS": ["+1"], "TASK": ["+1"], "r²SCAN": ["+1"]}, "passivated": {"HSE06": ["+2"], "HISS": ["+2"], "r²SCAN": ["+2"]}}, "charge_transition_levels_eV": {"bare": "No deep level was found.", "passivated": "No deep level was found."}, "agreement_of_the_functionals": {"spread_of_the_binding_energy_at_mid-gap": "0.40 eV, or 9% of HSE06's binding energy", "all_give_the_reaction_with_the_elements_one_sign": true, "all_give_one_effect_on_the_gap": true}, "bare_at_mid-gap_in_HSE06": [{"charge": "+1", "net_spin_moment_mu_B": 0, "atoms": [{"atom": "Si261", "bonds_angstrom": {"O227": 1.609, "O212": 1.627, "O112": 1.647, "O196": 1.66}, "bond_angles_degrees": [103.3, 105.7, 107.1, 108.0, 114.3, 118.7], "iao_charge": 1.71}, {"atom": "Ga20", "bonds_angstrom": {"O197": 1.829, "O218": 1.857, "O83": 1.862, "O82": 1.927}, "bond_angles_degrees": [83.5, 100.1, 102.5, 105.7, 115.4, 146.5], "iao_charge": 1.09, "iao_charge_in_the_clean_stack": 1.07}, {"atom": "O112", "bonds_angstrom": {"Si261": 1.647, "Ga8": 1.896, "Zn42": 2.174}, "bond_angles_degrees": [89.8, 123.2, 126.4], "iao_charge": -0.92, "iao_charge_in_the_clean_stack": -0.83}, {"atom": "O64", "bonds_angstrom": {"Hf146": 2.07, "Hf173": 2.155, "Hf159": 2.24}, "bond_angles_degrees": [97.6, 100.0, 149.8], "iao_charge": -0.81, "iao_charge_in_the_clean_stack": -0.82}, {"atom": "Hf180", "bonds_angstrom": {"O139": 2.071, "O199": 2.078, "O87": 2.082, "O239": 2.094, "O92": 2.18, "O246": 2.2}, "iao_charge": 1.6, "iao_charge_in_the_clean_stack": 1.6}, {"atom": "O89", "bonds_angstrom": {"Hf147": 2.055, "Hf172": 2.14, "Hf174": 2.35}, "bond_angles_degrees": [98.1, 128.8, 132.4], "iao_charge": -0.82, "iao_charge_in_the_clean_stack": -0.81}, {"atom": "Hf173", "bonds_angstrom": {"O139": 2.025, "O136": 2.028, "O229": 2.098, "O210": 2.128, "O64": 2.155, "O243": 2.289}, "iao_charge": 1.54, "iao_charge_in_the_clean_stack": 1.55}, {"atom": "O109", "bonds_angstrom": {"Zn60": 1.919, "Hf171": 1.947, "Hf170": 2.083}, "bond_angles_degrees": [95.4, 122.6, 138.4], "iao_charge": -0.91, "iao_charge_in_the_clean_stack": -0.94}], "new_bonds_angstrom": {"O64–Hf173": 2.15, "O89–Hf174": 2.35, "O112–Si261": 1.65, "O196–Si261": 1.66, "O212–Si261": 1.63, "O227–Si261": 1.61}, "broken_bonds_angstrom": {"Ga20–O112": 2.81, "O64–Hf180": 2.88, "O89–Hf173": 3.0, "O109–Hf147": 3.25}, "largest_move_of_a_host_atom_angstrom": {"within 5 Å": 0.44, "beyond": 0.56}, "included_correction_for_periodic_images_eV": 0.06}], "passivated_in_HSE06": [{"charge": "+2", "net_spin_moment_mu_B": 0, "atoms": [{"atom": "Si261", "bonds_angstrom": {"O227": 1.623, "O212": 1.624, "O112": 1.638, "O196": 1.659}, "bond_angles_degrees": [104.1, 105.4, 107.8, 108.5, 114.3, 117.1], "iao_charge": 1.71}, {"atom": "H262", "bonds_angstrom": {"O85": 0.965}, "iao_charge": 0.4}, {"atom": "Ga20", "bonds_angstrom": {"O197": 1.83, "O218": 1.855, "O83": 1.856, "O82": 1.927}, "bond_angles_degrees": [83.5, 100.8, 103.6, 104.9, 116.2, 145.5], "iao_charge": 1.09, "iao_charge_in_the_clean_stack": 1.07}, {"atom": "O112", "bonds_angstrom": {"Si261": 1.638, "Ga8": 1.895, "Zn42": 2.214}, "bond_angles_degrees": [88.0, 123.1, 128.8], "iao_charge": -0.92, "iao_charge_in_the_clean_stack": -0.83}, {"atom": "Zn57", "bonds_angstrom": {"O73": 1.896, "O237": 1.92, "O190": 2.069, "O193": 2.148}, "bond_angles_degrees": [75.6, 87.1, 90.9, 94.4, 112.0, 152.1], "iao_charge": 1.52, "iao_charge_in_the_clean_stack": 1.52}, {"atom": "O85", "bonds_angstrom": {"H262": 0.965, "Ga21": 1.857, "Zn41": 2.022}, "bond_angles_degrees": [99.1, 102.1, 104.0], "iao_charge": -0.85, "iao_charge_in_the_clean_stack": -1.11}, {"atom": "O64", "bonds_angstrom": {"Hf146": 2.056, "Hf173": 2.106, "Hf159": 2.234}, "bond_angles_degrees": [99.2, 101.5, 154.5], "iao_charge": -0.79, "iao_charge_in_the_clean_stack": -0.82}, {"atom": "Hf180", "bonds_angstrom": {"O199": 2.065, "O139": 2.077, "O87": 2.078, "O239": 2.093, "O92": 2.146, "O246": 2.184}, "iao_charge": 1.6, "iao_charge_in_the_clean_stack": 1.6}], "new_bonds_angstrom": {"Zn57–O190": 2.07, "O64–Hf173": 2.11, "O85–H262": 0.97, "O89–Hf174": 2.32, "O112–Si261": 1.64, "O196–Si261": 1.66, "O212–Si261": 1.62, "O227–Si261": 1.62}, "broken_bonds_angstrom": {"Ga20–O112": 2.84, "Zn57–O85": 2.78, "O64–Hf180": 3.11, "O89–Hf173": 3.07, "O109–Hf147": 3.36}, "largest_move_of_a_host_atom_angstrom": {"within 5 Å": 1.05, "beyond": 0.64}, "included_correction_for_periodic_images_eV": 0.22, "near_atoms_angstrom": {"O227": [-0.36, 0.27, -0.74], "H262": [-0.85, 0.68, 1.27], "Si261": [0.85, -0.68, -1.27], "O212": [2.11, -0.91, -0.27], "O85": [-1.08, 1.61, 1.37], "Ga21": [-0.64, 2.36, -0.28], "O196": [0.19, -2.19, -1.43], "O237": [1.97, 1.14, 1.55], "In26": [-2.25, 0.14, -1.8], "O113": [0.91, -2.15, 1.82], "O112": [1.41, -0.04, -2.67], "O197": [0.37, 2.71, -1.81], "O191": [-3.37, 0.09, -0.06], "Zn57": [1.03, 1.5, 3.18], "Zn41": [-3.09, 1.58, 1.19], "In23": [1.62, -3.32, 0.22], "Ga20": [2.19, 2.53, -1.76], "O193": [1.39, -0.55, 3.71], "O218": [3.61, 1.41, -1.35], "O82": [2.58, 3.3, -0.04], "O117": [-1.59, -1.58, 3.68], "Ga8": [0.6, -0.05, -4.38], "O73": [-0.54, 1.53, 4.24], "Zn42": [3.28, -0.7, -3.64], "Hf146": [-2.45, 2.2, 4.43], "O83": [2.81, 3.48, -3.24], "O190": [2.32, 1.6, 4.8], "O239": [-1.38, 3.05, 6.19], "O64": [-3.92, 3.22, 5.43], "Hf173": [-3.85, 5.05, 4.4], "Hf159": [-4.95, 1.55, 6.5], "O139": [-2.56, -5.38, 5.84], "Hf180": [-2.04, 4.52, 7.53], "O92": [-1.63, -4.41, 7.96], "O87": [-0.11, 4.29, 8.26], "O199": [-2.35, 3.31, 9.17], "O246": [-3.93, 5.43, 8.11]}}], "hydrogen's_vibrations_in_r²SCAN": {"charge": "+2", "stretches_with_only_that_bond's_atoms_moving_per_cm": [{"bond": "O85–H262", "length_angstrom": 0.969, "with_H": {"harmonic": 3706, "anharmonic_fundamental": 3534}, "with_D": {"harmonic": 2698, "anharmonic_fundamental": 2606}}], "harmonic_modes_of_its_H_with_all_other_atoms_held_per_cm": [779, 880, 3604], "their_zero_point_energy_eV": {"H": 0.326, "D": 0.231}}, "higher_forms_with_the_passivant": {"charge +2": {"r²SCAN": [{"eV_higher": 0.06, "net_spin_moment_mu_B": 0, "new_bonds_angstrom": {"Zn57–O190": 2.11, "O64–Hf173": 2.12, "O85–H262": 0.97, "O89–Hf174": 2.31, "O112–Si261": 1.65, "O196–Si261": 1.66, "O212–Si261": 1.63, "O227–Si261": 1.63}, "broken_bonds_angstrom": {"Ga20–O112": 2.66, "In28–O90": 3.0, "Zn57–O85": 2.68, "O64–Hf180": 3.08, "O89–Hf173": 3.06, "O109–Hf147": 3.34}}, {"eV_higher": 0.21, "net_spin_moment_mu_B": 0, "new_bonds_angstrom": {"In23–O79": 2.43, "Zn42–O69": 1.95, "Zn57–O113": 2.03, "Zn57–O117": 2.14, "Zn60–O237": 1.9, "O64–Hf173": 2.23, "O78–Hf147": 2.54, "O89–Hf174": 2.2, "O112–H262": 0.97, "O113–Si261": 1.64, "O196–Si261": 1.66, "O212–Si261": 1.63, "O227–Si261": 1.61}, "broken_bonds_angstrom": {"Ga2–O91": 2.71, "In23–O113": 3.15, "In23–O212": 2.97, "In28–O90": 3.22, "In39–O181": 2.71, "Zn42–O112": 3.37, "Zn42–O249": 3.35, "Zn43–O69": 3.2, "Zn57–O237": 3.11, "Zn60–O259": 3.14, "O89–Hf173": 3.01, "O109–Hf147": 3.46, "O113–Hf178": 3.11}}, {"eV_higher": 0.42, "net_spin_moment_mu_B": 0, "new_bonds_angstrom": {"Zn51–O227": 2.05, "O64–Hf173": 2.11, "O89–Hf174": 2.34, "O90–H262": 1.0, "O112–Si261": 1.66, "O136–Hf147": 2.58, "O196–Si261": 1.62, "O212–Si261": 1.64, "O227–Si261": 1.64}, "broken_bonds_angstrom": {"Ga21–O227": 3.61, "In23–O196": 3.12, "In28–O90": 3.07, "Zn42–O112": 3.11, "Zn51–O196": 3.15, "O64–Hf180": 3.02, "O89–Hf173": 2.91, "O109–Hf147": 3.17}}, {"eV_higher": 0.51, "net_spin_moment_mu_B": 0, "new_bonds_angstrom": {"Zn42–O69": 1.94, "O112–Si261": 1.68, "O196–Si261": 1.65, "O212–Si261": 1.63, "O218–H262": 0.98, "O227–Si261": 1.61}, "broken_bonds_angstrom": {"Ga2–O212": 2.42, "In28–O90": 2.81, "In39–O181": 2.73, "Zn42–O112": 3.59, "Zn42–O249": 3.34, "Zn43–O69": 3.19}}, {"eV_higher": 0.67, "net_spin_moment_mu_B": 0, "new_bonds_angstrom": {"Zn51–O95": 2.22, "Zn58–O90": 2.03, "O73–Hf164": 2.5, "O112–Si261": 1.63, "Hf171–O255": 2.5, "Hf173–O201": 2.29, "Hf178–O242": 2.11, "O196–Si261": 1.66, "O212–Si261": 1.64, "O218–H262": 0.97, "O227–Si261": 1.62}, "broken_bonds_angstrom": {"Ga2–O195": 2.56, "Ga3–O249": 2.99, "Ga5–O218": 2.47, "Ga8–O211": 2.69, "Ga14–O115": 2.49, "Ga20–O112": 3.39, "In23–O90": 2.85, "In28–O90": 3.05, "Zn58–O82": 2.58, "Hf164–O201": 3.36, "Hf172–O242": 3.34}}, {"eV_higher": 1.19, "net_spin_moment_mu_B": 0, "new_bonds_angstrom": {"Ga20–O79": 1.96, "Zn42–O69": 2.05, "Zn42–O101": 2.27, "Zn58–O63": 2.06, "Zn60–O213": 2.13, "O64–Hf173": 2.12, "O89–Hf174": 2.39, "O112–Si261": 1.59, "O136–Hf147": 2.61, "O196–Si261": 1.68, "O212–Si261": 1.65, "O218–H262": 0.99, "O227–Si261": 1.64}, "broken_bonds_angstrom": {"Ga8–O211": 2.8, "Ga14–O115": 2.58, "Ga20–O112": 3.49, "Ga20–O218": 3.12, "In28–O90": 3.01, "In39–O181": 2.67, "Zn42–O112": 3.75, "Zn42–O249": 2.67, "Zn43–O69": 2.91, "Zn58–O79": 2.66, "O64–Hf180": 3.0, "O89–Hf173": 2.87, "O109–Hf147": 3.15}}]}}, "run_times": ["r²SCAN relaxation in our DFT code, 64 runs (260 to 261 atoms): 157 to 1,101 s each on 16 vCPUs (AMD EPYC, Intel Xeon).", "search of the defect's forms with the learned potential PET-MAD, 6 runs (260 to 261 atoms): 294 to 1,073 s each on 16 vCPUs (AMD EPYC, Intel Xeon).", "r²SCAN single point with a search for lower states in our DFT code, 9 runs (260 to 261 atoms): 175 to 438 s each on 32 vCPUs (AMD EPYC, Intel Xeon).", "r²SCAN rough single points on the proposed forms in our DFT code, 15 runs (260 to 261 atoms): 139 to 519 s each on 16 vCPUs (AMD EPYC, Intel Xeon).", "relaxations with a learned potential, and not DFT, 11 runs (260 to 261 atoms): 8 to 20 s each on one shared H100.", "HSE06 relaxation in our DFT code, 5 runs (260 to 261 atoms): 327 to 2,322 s each on 32 vCPUs (AMD EPYC).", "HSE06 single point with a search for lower states in our DFT code, 2 runs (260 to 261 atoms): 1,134 to 2,538 s each on 32 vCPUs (AMD EPYC, AMD EPYC 9755).", "HSE06 relaxation in our DFT code, 3 runs (260 to 261 atoms): 27 to 84 s each on one H200.", "HSE06 single point with a search for lower states in our DFT code, 3 runs (260 to 261 atoms): 58 to 62 s each on one H200.", "HISS single point with a search for lower states in our DFT code (260 atoms): 77 s on one H200.", "HISS single point with a search for lower states in our DFT code, 2 runs (260 to 261 atoms): 1,857 to 1,986 s each on 32 vCPUs (Intel Xeon).", "TASK single point with a search for lower states in our DFT code, 2 runs (260 atoms): 219 to 430 s each on 32 vCPUs (AMD EPYC, Intel Xeon).", "r²SCAN displacements of hydrogen in our DFT code (261 atoms): 868 s on 16 vCPUs (AMD EPYC).", "HSE06 relaxation in our DFT code (261 atoms): 22 s on one H100.", "HSE06 single point with a search for lower states in our DFT code (261 atoms): 66 s on one H100."]}